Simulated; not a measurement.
{"reaction": "TiEt4 + HF → TiEt3F + C2H6", "what": "Exchange of Et in tetraethyltitanium with HF, in the gas", "ligands": {"Et": "ethyl"}, "about": "Each species is calculated as one uncharged molecule in vacuum, in its lowest form found, whatever its form in a real solid, liquid or vapour. Molecules are chosen to fill series, and some have never been made.", "series": ["Exchange of Et in MEt4 with HF, in the gas", "Exchange of X in TiX4 with HF, in the gas", "Exchange of Et in TiEt4 with a co-reactant, in the gas"], "method": {"program": "The DFT code, in Gaussian basis sets, with all electrons and scalar relativity (X2C).", "structures": "Shapes, conformers and spins were searched with the learned potential OrbMol-v2. The lowest few of each spin were then relaxed in PBE0-D3(BJ), which also gave the harmonic vibrations. That used x2c-TZVPPall on C and H, and the energies' basis on other atoms.", "energies": "Single points on those structures, each with a search for lower electronic states, in x2c-TZVPPall (quadruple zeta from K on) with added diffuse functions, and with no counterpoise correction. Open shells are unrestricted, and so is a singlet where that lowers it. Each species has the spin that is lowest in ωB97M-V, which is the main method. ωB97M(2) is a double hybrid.", "CCSD(T)": "On restricted Hartree–Fock orbitals, in x2c-TZVPPall, plus MP2's change on going to x2c-QZVPPall with added diffuse functions. Hf to Hg instead have cc-pwCVTZ-PP and cc-pwCVQZ-PP, with core potentials. The valence is correlated, with any shells just under it, and the rest is frozen. It isn't extrapolated to a complete basis.", "thermal_terms": "An ideal gas at 1 bar, of rigid rotors with PBE0-D3(BJ)'s unscaled harmonic vibrations. The entropy of modes under about 100 cm⁻¹ is damped by Grimme's formula. Only one conformer counts, so entropies and free energies of floppy molecules are rough. All the methods share these terms, and the spin–orbit shift.", "charges_and_bond_orders": "Intrinsic charges and spin populations come from the DFT code's own form of intrinsic atomic orbitals, and bond orders are Wiberg–Mayer indices in similar orbitals.", "spin_orbit_coupling": "Only degenerate radicals' first-order lowering is counted, from their PBE0 orbitals, or for a free atom from the DFT code's built-in PBE atom."}, "check_against_measurements": "This reaction counts as unchecked, as the check had too few cases like it. On 30 measured exchange enthalpies (nearly all the mean, per ligand, of replacing all of a centre's halides, methyls or hydrides with HF or water), ωB97M-V is off by a mean of 5 kJ/mol (11%), and passes the marks that were set beforehand.", "check_of_the_search": "Of 139 random reactions that were searched again, with 2.5 times the effort and other random starts, 0 of 263 species and 2 of 32 saddles came out over 4 kJ/mol lower. The largest fall in a barrier was 41 kJ/mol (13%). The reaction enthalpies moved by a mean of 0.1 kJ/mol (0.04%). That leaves out 1 whose repeat hadn't ended.", "products_less_reactants": {"enthalpy_at_298_K_kJ_per_mol": {"ωB97M-V": -236.9, "PBE0-D3(BJ)": -230.9, "r²SCAN-D4": -242.7, "ωB97M(2)": -239.5, "CCSD(T)": -230.6}, "agreement": "The 5 values agree on its sign. They span 12 kJ/mol, or 5% of ωB97M-V's.", "its_parts_kJ_per_mol": {"ωB97M-V electronic energy": -244.8, "spin–orbit shift": 0.0, "PBE0-D3(BJ) zero-point energy": 12.6, "heating to 298 K": -4.7}, "PBE0-D3(BJ)_entropy_at_298_K_J_per_mol_K": -7, "ωB97M-V_Gibbs_energy_at_1_bar_kJ_per_mol": {"298 K": -235, "500 K": -234, "700 K": -232}, "D3(BJ)_dispersion's_part_of_PBE0's_value_kJ_per_mol": 11.6}, "barrier": {"path": "One step, in the reactant's spin, in which one molecule of the co-reactant binds to the centre, and passes a hydrogen to the leaving ligand's donor atom. No other mechanism was searched, and one may be faster. Any complex of the two reactants isn't calculated here. Where a Lewis acid meets a base such as NH3 or H2O, the barrier from their complex can be higher by 100 kJ/mol or more.", "search": "It's the lowest found in 40 tries with the learned potential OrbMol-v2, refined in ωB97M-V. Only the potential's own saddle, which lies close by, was followed downhill to both sides.", "check_against_measurements": "This kind of step is unchecked, as the check had no such case. A check on 9 measured activation energies (of β-hydride elimination from alkyls of B, Al and Ga, and of the decay of SiH4, Si2H6 and GeH4) missed its marks, as only 5 gave a saddle in PBE0. With ωB97M-V added for such saddles, 9 of the same cases give one, and ωB97M-V is off by a mean of 10 kJ/mol (6.3%), and most on Si2H6, whose saddle lies under its products. Its changes between like molecules are 83% off, and too few are clear for a verdict.", "notes": ["PBE0-D3(BJ) gave no saddle here that could be followed down to both sides, so for this barrier the structures and vibrations of the saddle and the reactants are ωB97M-V's.", "The saddle lies below the separate reactants, which first bind to each other."], "from_the_separate_reactants_to_the_saddle_without_tunnelling": {"enthalpy_at_298_K_kJ_per_mol": {"ωB97M-V": -13.1, "PBE0-D3(BJ)": -14.4, "r²SCAN-D4": -21.3, "ωB97M(2)": -13.2, "CCSD(T)": -11.2}, "agreement": "The 5 values agree on its sign. They span 10 kJ/mol, or 77% of ωB97M-V's.", "its_parts_kJ_per_mol": {"ωB97M-V electronic energy": -14.3, "spin–orbit shift": 0.0, "ωB97M-V zero-point energy": 8.0, "heating to 298 K": -6.8}, "ωB97M-V_entropy_at_298_K_J_per_mol_K": -164, "ωB97M-V_Gibbs_energy_at_1_bar_kJ_per_mol": {"298 K": 36, "500 K": 68, "700 K": 100}, "D3(BJ)_dispersion's_part_of_PBE0's_value_kJ_per_mol": -8.2}, "saddle_in_ωB97M-V_with_PBE0's_charges_and_orders": {"imaginary_wavenumber_cm⁻¹": 122, "breaking": [{"bond": "F–H", "length_Å": 0.999, "order": 0.55}, {"bond": "Ti–C", "length_Å": 2.203, "order": 0.61}], "forming": [{"bond": "C–H", "length_Å": 1.668, "order": 0.2}, {"bond": "Ti–F", "length_Å": 2.328, "order": 0.14}], "moving_hydrogen's_intrinsic_charge_e": 0.42, "centre's_intrinsic_charge_e": 1.42, "atoms_Å": "Ti 0.000 0.000 0.000; C -2.658 1.153 1.085; C -1.773 1.068 -0.159; H -2.913 0.162 1.466; H -2.158 1.688 1.894; H -3.599 1.672 0.889; H -1.513 2.072 -0.518; H -2.316 0.584 -0.983; C 0.885 2.237 1.950; C 0.662 0.734 1.802; H 1.141 2.516 2.974; H 1.699 2.583 1.311; H -0.006 2.805 1.675; H -0.125 0.382 2.485; H 1.569 0.170 2.049; C 1.413 2.115 -1.695; C 0.878 0.692 -1.898; H 2.428 2.102 -1.295; H 1.436 2.688 -2.624; H 0.804 2.684 -0.989; H -0.118 0.720 -2.362; H 1.487 0.173 -2.650; C -0.859 -2.504 -1.199; C -0.782 -1.890 0.201; H -1.254 -3.522 -1.181; H -1.511 -1.925 -1.859; H 0.124 -2.558 -1.672; H -0.119 -2.466 0.854; H -1.767 -1.843 0.674; F 2.038 -1.070 -0.348; H 1.777 -0.461 -1.095"}}, "rates": {"method": "Transition-state theory for this one path, with no tunnelling or recrossing, for a free precursor molecule in 100 Pa of the co-reactant. It's capped where the step or its reverse would outrun the collisions of hard spheres 5 Å across. Where the two bind by over about 90 kJ/mol, most of the precursor can be held as their complex, and reacts more slowly than this. It's the forward rate alone, in the high-pressure limit, so a small molecule at a reactor's pressure can be far slower, and a surface far faster. The rates aren't checked against measurements, and an error of 10 kJ/mol changes one 8-fold at 300 °C. The methods share their entropies, whose error can be tenfold too, and isn't in the spread.", "200 °C": {"log10_of_the_rate_per_s": {"ωB97M-V": 2.9, "PBE0-D3(BJ)": 3.1, "r²SCAN-D4": 3.8, "ωB97M(2)": 3.0, "CCSD(T)": 2.7}, "spread_across_methods_in_powers_of_ten": 1.1, "in_ωB97M-V": {"set_by": "the saddle", "ΔH_kJ_per_mol": -15, "log10_of_the_prefactor_of_exp(−ΔH/RT)_per_s": 1.3}}, "300 °C": {"log10_of_the_rate_per_s": {"ωB97M-V": 2.8, "PBE0-D3(BJ)": 2.9, "r²SCAN-D4": 3.5, "ωB97M(2)": 2.8, "CCSD(T)": 2.6}, "spread_across_methods_in_powers_of_ten": 0.9, "in_ωB97M-V": {"set_by": "the saddle", "ΔH_kJ_per_mol": -15, "log10_of_the_prefactor_of_exp(−ΔH/RT)_per_s": 1.4}}, "400 °C": {"log10_of_the_rate_per_s": {"ωB97M-V": 2.7, "PBE0-D3(BJ)": 2.8, "r²SCAN-D4": 3.3, "ωB97M(2)": 2.7, "CCSD(T)": 2.5}, "spread_across_methods_in_powers_of_ten": 0.8, "in_ωB97M-V": {"set_by": "the saddle", "ΔH_kJ_per_mol": -15, "log10_of_the_prefactor_of_exp(−ΔH/RT)_per_s": 1.5}}}, "species": [{"species": "TiEt4", "name": "tetraethyltitanium", "formula": "C8H20Ti", "spin": "singlet", "starts_relaxed": {"by the learned potential": 44, "by DFT, until clearly higher": 3}, "in_PBE0-D3(BJ)": {"bonds_to_the_centre": [{"ligand": "Et", "count": 4, "distances_Å": {"Ti–C": 2.074}, "bond_order": 0.85, "relaxed_force_constant_N_per_m": 188, "ligand's_intrinsic_charge_e": -0.35}], "angles_degrees": {"C–Ti–C": [108, 109, 110, 111]}, "centre's_charge_e": {"intrinsic": 1.41, "Bader": 1.92}, "dipole_moment_D": 0.06, "highest_filled_level_eV": -6.84, "orbital_gap_eV": 5.69, "zero_point_energy_kJ_per_mol": 663.8, "entropy_at_298_K_J_per_mol_K": 551, "strongest_harmonic_infrared_bands_[cm⁻¹,km/mol]": [[528, 105], [546, 100], [3021, 166], [3077, 104], [3100, 116]], "atoms_Å": "Ti 0.000 0.000 0.000; C -2.695 0.657 1.083; C -1.793 1.038 -0.086; H -2.999 -0.392 1.031; H -2.194 0.798 2.046; H -3.613 1.253 1.118; H -1.538 2.105 -0.060; H -2.282 0.848 -1.049; C 0.884 2.092 2.019; C 1.055 0.619 1.672; H 1.508 2.400 2.864; H 1.153 2.738 1.178; H -0.150 2.327 2.284; H 0.756 -0.029 2.507; H 2.107 0.383 1.454; C 1.745 1.785 -1.702; C 1.115 0.398 -1.700; H 2.475 1.896 -0.896; H 2.267 2.009 -2.638; H 0.996 2.570 -1.566; H 0.414 0.280 -2.539; H 1.871 -0.389 -1.809; C -1.246 -2.466 -1.129; C -0.425 -2.028 0.079; H -1.478 -3.535 -1.115; H -2.202 -1.936 -1.182; H -0.719 -2.270 -2.067; H 0.526 -2.573 0.134; H -0.959 -2.224 1.018"}}, {"species": "HF", "name": "hydrogen fluoride", "formula": "HF", "smiles": "F", "spin": "singlet"}, {"species": "TiEt3F", "name": "triethylfluorotitanium", "formula": "C6H15FTi", "spin": "singlet", "starts_relaxed": {"by the learned potential": 32, "by DFT, until clearly higher": 3}, "in_PBE0-D3(BJ)": {"bonds_to_the_centre": [{"ligand": "Et", "count": 3, "distances_Å": {"Ti–C": 2.066}, "bond_order": 0.85, "relaxed_force_constant_N_per_m": 195, "ligand's_intrinsic_charge_e": -0.34}, {"ligand": "F", "count": 1, "distances_Å": {"Ti–F": 1.768}, "bond_order": 0.85, "relaxed_force_constant_N_per_m": 400, "ligand's_intrinsic_charge_e": -0.49}], "angles_degrees": {"C–Ti–C": [107, 109], "C–Ti–F": [111]}, "centre's_charge_e": {"intrinsic": 1.5, "Bader": 2.03}, "dipole_moment_D": 1.69, "highest_filled_level_eV": -7.21, "orbital_gap_eV": 5.74, "zero_point_energy_kJ_per_mol": 505.1, "entropy_at_298_K_J_per_mol_K": 490, "strongest_harmonic_infrared_bands_[cm⁻¹,km/mol]": [[530, 108], [555, 104], [739, 182], [3027, 80], [3105, 83]], "atoms_Å": "Ti 0.000 0.000 0.000; C -0.155 1.282 2.698; C 0.707 0.296 1.918; H -1.187 0.935 2.790; H -0.185 2.264 2.217; H 0.217 1.441 3.715; H 0.741 -0.685 2.408; H 1.744 0.645 1.834; C -2.099 -1.884 1.094; C -1.938 -0.694 0.157; H -1.797 -1.638 2.115; H -3.135 -2.234 1.144; H -1.492 -2.734 0.772; H -2.273 -0.938 -0.860; H -2.536 0.165 0.491; C 1.288 2.605 -0.846; C -0.024 1.838 -0.939; H 2.113 2.045 -1.293; H 1.241 3.569 -1.362; H 1.562 2.813 0.191; H -0.850 2.394 -0.474; H -0.310 1.660 -1.983; F 1.013 -1.148 -0.883"}}, {"species": "C2H6", "name": "ethane", "formula": "C2H6", "smiles": "CC", "spin": "singlet"}], "run_times": ["search over shapes, conformers and spins, with the learned potential OrbMol-v2, 4 runs (2 to 29 atoms): 10 to 400 s each on 4 vCPUs (AMD EPYC, Intel Xeon).", "PBE0-D3(BJ) relaxations and vibrations, in the DFT code (29 atoms): 149 s on 16 vCPUs (AMD EPYC).", "single points in four functionals, with PBE0's charges and bond orders, in the DFT code, 3 runs (29 to 31 atoms): 77 to 251 s each on 16 vCPUs (AMD EPYC).", "PBE0-D3(BJ) relaxations and vibrations, in the DFT code, 2 runs (2 to 8 atoms): 4 to 12 s each on 4 vCPUs (AMD EPYC).", "single points in four functionals, with PBE0's charges and bond orders, in the DFT code, 3 runs (2 to 8 atoms): 6 to 19 s each on 4 vCPUs (AMD EPYC).", "PBE0-D3(BJ) relaxations and vibrations, in the DFT code (23 atoms): 378 s on 8 vCPUs (AMD EPYC).", "single points in four functionals, with PBE0's charges and bond orders, in the DFT code (23 atoms): 191 s on 8 vCPUs (AMD EPYC).", "CCSD(T) in a triple-zeta basis, and MP2 in a quadruple-zeta one, in the DFT code (29 atoms): 39 s on one H100.", "CCSD(T) in a triple-zeta basis, and MP2 in a quadruple-zeta one, in the DFT code, 3 runs (2 to 8 atoms): 3 to 8 s each on 4 vCPUs (AMD EPYC).", "CCSD(T) in a triple-zeta basis, and MP2 in a quadruple-zeta one, in the DFT code (23 atoms): 530 s on 32 vCPUs (AMD EPYC).", "search for the saddle point, with the learned potential OrbMol-v2 (31 atoms): 1,390 s on 4 vCPUs (AMD EPYC).", "PBE0-D3(BJ) saddle search and vibrations, in the DFT code (31 atoms): 217 s on 16 vCPUs (AMD EPYC).", "ωB97M-V saddle search, relaxations and vibrations, in the DFT code (31 atoms): 531 s on 16 vCPUs (AMD EPYC).", "CCSD(T) in a triple-zeta basis, and MP2 in a quadruple-zeta one, in the DFT code, 2 runs (29 to 31 atoms): 37 to 46 s each on one H200."]}